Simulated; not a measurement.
{"formula": "BrF2", "space_group": "P1", "property": "relaxed structure and formation energy", "method": {"name": "r²SCAN+rVV10", "program": "dft", "known_error": "On crystals of molecules or chains in our tests, it missed measured formation enthalpies by 0.07 eV per atom and volumes by 3% on average; but in 131 F-rich crystals, r²SCAN+rVV10, mostly without a U, made every volume smaller than the measured one, by 6% on average. Its competing phases and elements may have used any of our builds. Put on one zero, their energies agreed within 0.13 meV per atom in nine of ten, but about one magnetic run in fifty ended in another state."}, "notes": ["The hull is built from a list of measured and predicted phases of these elements, in the same method. Most of those were relaxed by a learned potential and then loosely by DFT, which in a few left the potential's cell as it was.", "A label such as Br1 counts that element's sites, in the structure's order.", "The formation energy is relative to solid Br₂ and F₂ molecules.", "Our list of phases has no other structure of this formula, so none was compared.", "The gap of a halide in r²SCAN+rVV10 is typically 25 to 35% too narrow, by our tests."], "structure": {"cell": {"a": 4.335, "b": 4.499, "c": 6.508, "alpha": 66, "beta": 82.45, "gamma": 83.88}, "sites": [["Br", "1a", 0, 0, 0], ["Br", "1a", 0.3163, 0.5511, 0.3207], ["F", "1a", -0.0161, 0.5379, 0.5216], ["F", "1a", 0.2706, 0.3116, 0.9363], ["F", "1a", 0.5081, 0.205, 0.5332], ["F", "1a", 0.6994, 0.5999, 0.0916]], "relaxed_in": "r²SCAN+rVV10", "before_relaxation": {"source": "a calculated one from the Alexandria database", "space_group": "P1", "cell": {"a": 4.542, "b": 4.954, "c": 6.561, "alpha": 68.15, "beta": 82.35, "gamma": 83.59}, "sites": [["Br", "1a", 0, 0, 0], ["Br", "1a", 0.3311, 0.5901, 0.2909], ["F", "1a", 0.0138, 0.5494, 0.4999], ["F", "1a", 0.2657, 0.2764, 0.9521], ["F", "1a", 0.5359, 0.2793, 0.4857], ["F", "1a", 0.7004, 0.6609, 0.0573]]}}, "values": {"formation_energy_eV_per_atom": -0.787, "energy_above_hull_meV_per_atom": 65, "cohesive_energy_eV_per_atom": 1.87, "band_gap_eV": 2.95, "gap_is_direct": false, "least_direct_gap_eV": 3.06, "density_g_per_cm3": 3.41, "volume_Å3_per_atom": 19.12, "magnetic_order": "none", "dimensions_of_bonding": 1, "is_polar": true, "nearest_neighbours_Å": {"Br–F": 1.8}, "neighbours": {"Br1": "2 F at 1.81 and 2.17 Å (176° apart) and 1 Br at 2.65 Å", "Br2": "3 F (1 at 1.80, 1 at 1.82 and 1 at 2.05 Å, the nearest two 91° apart) and 1 Br at 2.65 Å", "F1": "1 Br at 1.80 Å", "F2": "1 Br at 1.81 Å", "F3": "1 Br at 1.82 Å", "F4": "2 Br at 2.05 and 2.17 Å (121° apart)"}, "lowest_mixture_of_other_formulas": [{"formula": "BrF3", "space_group": "Cmc2_1", "share_of_atoms": 0.889, "formation_energy_eV_per_atom": -0.96, "structure_is_from": "the Materials Project"}, {"formula": "Br2", "share_of_atoms": 0.111}], "energy_above_that_mixture_meV_per_atom": 65}, "notes_on_the_results": {"notes": ["DFT reaches this structure both by itself and after a learned potential has taken the relaxation's first steps. No distortion of lower symmetry was looked for, except any that an order of spins or orbitals brings, so the crystal may be unstable against one.", "Through its 2 F, Br1 shares a corner with 1 Br (Br–F–Br 121°). Through its 3 F, Br2 shares a corner with 1 Br (Br–F–Br 121°).", "The strongest bonds, judged by their lengths, form chains, and the shortest contact between those is F–F at 2.87 Å.", "No moments survive from a start with parallel spins.", "The band gap is indirect, from the zone-boundary point k = (0.5, 0.5, 0) to the zone-boundary point k = (0.5, 0, 0). The least direct gap lies at the zone-boundary point k = (0.5, 0.5, 0.5). Here k is in the reciprocal axes of the conventional cell."]}, "run_times": {"relaxation_and_ground_state": ["The learned potential PET-MAD, first guess at the structure, which DFT may not use (6 atoms): 14 s on 4 vCPUs (AMD EPYC).", "r²SCAN+rVV10 single point, 2 runs (6 atoms, spin-polarised): 13 s (80 k-points) and 13 s (72 k-points) on 4 vCPUs (Intel Xeon).", "r²SCAN+rVV10 relaxation, 2 runs (6 atoms): 9 s (350 k-points, 2 steps) and 12 s (80 k-points, 14 steps) on 16 vCPUs (Intel Xeon).", "r²SCAN+rVV10 relaxation, 2 runs (6 atoms): 7 s (60 k-points, 2 steps) and 16 s (48 k-points, 11 steps) on 4 vCPUs (Intel Xeon).", "r²SCAN+rVV10 single point with band energies (6 atoms, 80 k-points, bands at 287 k-points): 8 s on 16 vCPUs (Intel Xeon).", "r²SCAN+rVV10 single point with band energies (6 atoms, 80 k-points, bands at 36 k-points): 10 s on 4 vCPUs (Intel Xeon).", "Together these used 13 vCPU-minutes."]}}